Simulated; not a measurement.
{"material": "amorphous SiO₂/largely crystalline HfO₂ with an oxide layer of 75% Lu and 25% Al", "family": "dipole layers between amorphous silica and largely crystalline hafnia", "design": {"dopant": "Al", "codopant": "Lu", "share": 75}, "added_cations_1e14_per_cm2": {"Al": 1.81, "Lu": 5.44}, "method": "Learned potentials made this structure. NEP89 quenched the two films, and PET-MAD relaxed them, and then, with every mass set to 25 u, melted the middle of the stack at 5000 K, held it at 3200 K for 4.5 ps, cooled it to 1400 K in 9 ps and then to 100 K, and relaxed it. r²SCAN at 500 eV (PAW, Γ point, dipole correction) then relaxed it for up to 12 steps, towards 0.12 eV/Å. Atoms tagged 0 stayed where the potentials put them, and those tagged 2 moved as one body. The undoped stacks' and crystalline oxides' values were calculated beforehand in the DFT code, with the same PAW files. A threshold shift is the vacuum step of a blank, which is the same stack with a layer of HfO₂, less this stack's.", "check_against_measurements": "This method missed its check: for six elements, differences between mean shifts were 0.32 V off, where 0.25 was allowed and predicting no change gives 0.44. That supports a large change's direction, and not its size. The other quantities are unchecked. Measured with Al alone, in other stacks: +40 mV for each 10¹⁴/cm² (Suarez-Segovia et al., IEEE Electron Device Letters), and +0.12 V for 0.56 nm of its oxide (Zheng et al., IEEE Transactions on Electron Devices, 2022). No measured shift was compared for Lu.", "limits": "There is no silicon channel, gate metal or fixed charge, and the layer was put at the interface by hand. The potentials have no explicit long-range electrostatics. PET-MAD's energies favour large dipoles more than r²SCAN's do, so it probably exaggerates differences between layers. The slab's free faces can set its gap. The melt's height is fixed by an assumed volume for each oxide, which the added thickness mostly repeats.", "note": "This is one small glass. Its step scatters from glass to glass by 0.6 to 1.2 V, depending on the layer, so only the mean of many is a prediction. A state's shares are as the DFT code divides it among the atoms, and another division would give other shares.", "zero_of_the_shifts": "The blank only adds HfO₂ to HfO₂, which should shift nothing, yet its vacuum step lies 0.26 ± 0.05 V from that of the stack with no layer, for an unknown cause. So the zero of these shifts is unsure by about that much, and those from the blank were mostly more negative than the measured ones. This layer's mean shift is negative from the blank and positive from the stack with no layer, so the calculation doesn't show which way it moves a threshold.", "threshold_shift_of_all_cells_V": {"mean": -0.116, "standard_error": 0.075, "cells": 128, "mean_from_the_stack_with_no_layer": 0.149}, "r2SCAN": {"vacuum_step_hafnia_less_silica_eV": -1.575, "slab_gap_eV": 3.964, "highest_filled_state_shares": {"O": 0.92, "Si": 0.03, "Hf": 0.0, "Lu": 0.05, "Al": 0.0}, "lowest_empty_state_shares": {"O": 0.4, "Si": 0.0, "Hf": 0.59, "Lu": 0.0, "Al": 0.0}, "threshold_shift_V": 0.778, "largest_force_left_eV_per_angstrom": 0.115, "dopants": {"Al": {"effective_coordination_number": 4.3, "oxygen_bond_angstrom": 1.816, "share_of_its_oxygens_on_Si": 0.33, "share_of_its_oxygens_on_Hf": 0.78}, "Lu": {"effective_coordination_number": 4.74, "oxygen_bond_angstrom": 2.186, "share_of_its_oxygens_on_Si": 0.82, "share_of_its_oxygens_on_Hf": 0.36}}, "Si_O_Si_bridges": 38, "oxygens_on_one_Si": 21, "O_O_bonds": 0}, "structure_from_the_learned_potentials": {"cell_angstrom": [10.5, 10.5, 29.0], "elements": "O Si O O Si O O O Si O O O Si Si O O Si O O Si Si Si O O O O O O O Si Si O O Si O Si Si O Si O O O O O O O Si O O Si O Si O Si O Si O O O Si O O O Si O O Si Si O O O O O O Hf O O Hf O Hf O Hf O O Hf O O O O O O Hf O O Hf Hf O O Hf O Hf O O O O O O Hf Hf Hf O Hf O Hf Hf O Hf O O O O Hf O O O Hf Hf O O Hf O O O Hf O O Hf O O O Hf O O O O O O O Lu Lu O Al Lu O O O O Al Lu Lu O O Lu O", "tags": "11101001111001111000000001101101110011010000100011111010011010010000101122212222121121212211212111112211211111222112112211221221122212111222122111111111111111111111", "positions_angstrom": [[2.208, 7.876, 14.211], [8.337, 8.294, 16.121], [6.839, 6.715, 8.695], [5.727, 4.44, 7.35], [3.328, 9.255, 10.31], [9.86, 3.636, 5.95], [4.069, 10.345, 7.688], [6.322, 6.855, 13.115], [2.142, 1.848, 16.055], [7.011, 3.824, 9.669], [3.377, 9.417, 11.943], [3.89, 1.062, 5.346], [5.192, 7.603, 6.134], [6.455, 2.57, 12.514], [0.628, 6.382, 10.491], [3.02, 6.076, 9.398], [1.59, 6.88, 9.319], [2.062, 2.992, 5.699], [9.553, 6.292, 6.108], [6.739, 4.906, 8.507], [4.602, 10.347, 6.143], [10.162, 10.208, 6.576], [0.714, 2.523, 7.886], [4.682, 3.587, 5.262], [3.867, 2.398, 7.604], [4.801, 9.809, 14.503], [7.713, 6.88, 15.521], [0.279, 1.008, 5.778], [8.712, 1.978, 9.092], [7.876, 8.018, 9.095], [3.622, 2.554, 5.985], [0.65, 5.985, 13.095], [7.538, 2.332, 13.674], [6.374, 6.356, 14.698], [6.201, 0.14, 6.311], [4.479, 6.776, 8.978], [2.098, 6.295, 13.73], [0.612, 1.588, 10.293], [4.22, 1.172, 8.63], [2.984, 2.98, 10.447], [7.399, 4.626, 5.374], [4.439, 8.884, 5.436], [8.222, 4.952, 7.821], [5.248, 6.187, 5.339], [5.814, 1.552, 8.999], [1.017, 6.368, 7.815], [5.783, 4.693, 5.757], [9.318, 7.638, 8.443], [3.611, 2.191, 15.451], [0.094, 5.382, 11.679], [3.507, 0.357, 9.894], [1.598, 2.55, 11.184], [3.377, 2.698, 19.763], [8.778, 4.847, 6.274], [5.239, 1.603, 13.108], [7.301, 9.563, 6.813], [8.658, 9.953, 6.035], [1.916, 1.84, 12.567], [2.022, 8.465, 9.617], [10.303, 7.266, 7.199], [5.84, 4.03, 12.076], [10.142, 0.188, 8.13], [4.367, 7.405, 7.504], [7.193, 2.185, 9.674], [7.586, 9.566, 8.416], [0.325, 8.695, 6.545], [10.347, 1.604, 8.897], [0.586, 2.57, 6.27], [0.825, 3.967, 11.435], [6.732, 8.081, 6.411], [7.798, 7.937, 10.675], [4.539, 8.128, 9.976], [8.735, 9.387, 21.724], [5.236, 6.664, 21.923], [1.737, 8.138, 23.309], [7.054, 7.903, 19.859], [3.478, 1.742, 23.733], [10.483, 0.302, 22.203], [5.229, 4.134, 21.726], [10.483, 5.55, 22.21], [8.723, 5.19, 18.157], [5.238, 8.137, 23.313], [3.363, 0.057, 19.989], [1.729, 0.408, 15.292], [6.984, 0.3, 22.21], [3.401, 8.031, 19.648], [6.982, 1.74, 23.738], [3.036, 8.649, 16.711], [10.486, 9.433, 23.676], [1.734, 6.663, 21.921], [5.026, 10.332, 18.036], [8.871, 3.738, 19.601], [1.732, 1.414, 21.917], [0.936, 9.718, 17.798], [8.73, 2.886, 23.314], [1.79, 9.096, 19.618], [3.547, 5.187, 20.099], [6.652, 1.702, 16.316], [7.044, 1.298, 18.3], [7.119, 9.362, 15.925], [1.73, 2.886, 23.31], [6.989, 9.433, 23.686], [5.562, 7.745, 17.921], [0.249, 2.688, 19.598], [3.485, 6.994, 23.733], [6.173, 4.812, 14.949], [5.638, 4.868, 17.859], [5.185, 3.897, 19.614], [4.913, 8.911, 16.391], [10.361, 6.371, 18.29], [10.482, 1.739, 23.734], [3.484, 5.55, 22.208], [8.735, 6.664, 21.922], [10.469, 1.073, 18.358], [1.886, 4.016, 19.701], [8.733, 1.417, 21.921], [1.26, 8.879, 15.875], [8.714, 10.424, 18.118], [3.488, 9.436, 23.684], [10.487, 6.991, 23.737], [10.487, 0.031, 20.075], [8.681, 9.094, 19.605], [5.241, 9.384, 21.728], [5.234, 1.413, 21.924], [6.901, 5.276, 20.096], [8.737, 8.137, 23.311], [6.983, 5.549, 22.211], [10.491, 5.222, 20.08], [2.461, 5.286, 14.93], [3.483, 0.3, 22.207], [6.973, 4.182, 23.687], [1.74, 9.385, 21.723], [9.716, 8.867, 15.54], [5.23, 2.888, 23.312], [6.942, 10.472, 19.996], [0.02, 7.919, 19.588], [5.186, 8.966, 19.606], [8.724, 4.136, 21.729], [6.988, 6.99, 23.738], [1.73, 4.135, 21.727], [6.95, 6.353, 18.408], [10.476, 4.182, 23.683], [3.479, 4.185, 23.684], [7.043, 2.765, 19.746], [7.105, 1.79, 11.221], [5.079, 7.227, 15.225], [0.588, 6.65, 16.429], [3.294, 6.156, 12.59], [5.346, 3.378, 16.172], [6.718, 0.633, 14.574], [8.85, 2.346, 18.058], [3.741, 1.264, 18.699], [3.352, 0.736, 13.481], [1.456, 4.97, 17.978], [8.591, 7.757, 17.731], [2.213, 1.494, 17.691], [5.268, 5.488, 9.69], [1.376, 4.916, 16.206], [4.364, 7.997, 13.25], [3.969, 4.603, 11.183], [9.018, 5.282, 11.719], [1.124, 3.118, 16.03], [7.191, 6.006, 11.354], [5.113, 2.333, 18.192]]}, "structure_after_r2SCAN": {"cell_angstrom": [10.5, 10.5, 29.0], "elements": "O Si O O Si O O O Si O O O Si Si O O Si O O Si Si Si O O O O O O O Si Si O O Si O Si Si O Si O O O O O O O Si O O Si O Si O Si O Si O O O Si O O O Si O O Si Si O O O O O O Hf O O Hf O Hf O Hf O O Hf O O O O O O Hf O O Hf Hf O O Hf O Hf O O O O O O Hf Hf Hf O Hf O Hf Hf O Hf O O O O Hf O O O Hf Hf O O Hf O O O Hf O O Hf O O O Hf O O O O O O O Lu Lu O Al Lu O O O O Al Lu Lu O O Lu O", "tags": "11101001111001111000000001101101110011010000100011111010011010010000101122212222121121212211212111112211211111222112112211221221122212111222122111111111111111111111", "positions_angstrom": [[2.154, 7.63, 14.128], [8.182, 7.961, 16.009], [6.845, 6.713, 8.691], [5.727, 4.44, 7.35], [3.312, 9.211, 10.272], [9.86, 3.636, 5.95], [4.069, 10.345, 7.688], [6.255, 6.596, 12.972], [1.927, 1.563, 15.9], [7.026, 3.819, 9.673], [3.24, 9.296, 11.903], [3.89, 1.062, 5.346], [5.192, 7.603, 6.134], [6.397, 2.393, 12.481], [0.656, 6.441, 10.498], [3.025, 6.054, 9.373], [1.605, 6.872, 9.291], [2.062, 2.992, 5.699], [9.553, 6.292, 6.108], [6.739, 4.906, 8.507], [4.602, 10.347, 6.143], [10.162, 10.208, 6.576], [0.714, 2.523, 7.886], [4.682, 3.587, 5.262], [3.867, 2.398, 7.604], [4.7, 9.57, 14.391], [7.585, 6.573, 15.34], [0.279, 1.008, 5.778], [8.728, 1.992, 9.087], [7.88, 8.014, 9.098], [3.622, 2.554, 5.985], [0.642, 5.722, 13.048], [7.433, 2.141, 13.682], [6.232, 6.07, 14.544], [6.201, 0.14, 6.311], [4.479, 6.776, 8.978], [2.092, 6.038, 13.69], [0.634, 1.54, 10.279], [4.22, 1.172, 8.63], [3.123, 2.763, 10.18], [7.399, 4.626, 5.374], [4.439, 8.884, 5.436], [8.222, 4.952, 7.821], [5.248, 6.187, 5.339], [5.828, 1.549, 8.971], [1.017, 6.368, 7.815], [5.783, 4.693, 5.757], [9.318, 7.638, 8.443], [3.42, 1.89, 15.338], [0.194, 5.272, 11.547], [3.566, 0.282, 9.9], [1.744, 2.478, 11.013], [3.156, 2.246, 19.669], [8.778, 4.847, 6.274], [5.199, 1.357, 13.002], [7.301, 9.563, 6.813], [8.658, 9.953, 6.035], [2.072, 1.899, 12.452], [2.041, 8.455, 9.516], [10.303, 7.266, 7.199], [5.766, 3.832, 12.028], [10.142, 0.188, 8.13], [4.367, 7.405, 7.504], [7.2, 2.167, 9.658], [7.586, 9.566, 8.416], [0.325, 8.695, 6.545], [10.347, 1.604, 8.897], [0.586, 2.57, 6.27], [1.155, 4.01, 11.156], [6.732, 8.081, 6.411], [7.824, 7.86, 10.681], [4.54, 8.079, 10.026], [8.495, 8.912, 21.568], [4.996, 6.189, 21.767], [1.496, 7.663, 23.153], [6.837, 7.448, 19.731], [3.237, 1.267, 23.577], [10.242, -0.173, 22.047], [4.989, 3.66, 21.57], [10.242, 5.076, 22.054], [8.483, 4.787, 17.998], [4.998, 7.662, 23.157], [3.118, -0.37, 19.81], [1.548, 0.118, 15.134], [6.743, -0.175, 22.054], [3.214, 7.596, 19.521], [6.741, 1.265, 23.582], [2.862, 8.348, 16.646], [10.246, 8.958, 23.52], [1.493, 6.188, 21.765], [4.84, 9.982, 17.91], [8.617, 3.319, 19.436], [1.492, 0.939, 21.761], [0.754, 9.38, 17.66], [8.49, 2.412, 23.158], [1.6, 8.654, 19.454], [3.294, 4.739, 19.942], [6.445, 1.328, 16.188], [6.794, 0.879, 18.159], [6.972, 9.038, 15.83], [1.49, 2.411, 23.154], [6.749, 8.958, 23.53], [5.39, 7.393, 17.741], [-0.004, 2.243, 19.488], [3.245, 6.519, 23.577], [5.991, 4.54, 14.833], [5.398, 4.494, 17.712], [4.938, 3.486, 19.458], [4.734, 8.608, 16.245], [10.151, 5.934, 18.124], [10.242, 1.264, 23.578], [3.243, 5.076, 22.052], [8.494, 6.189, 21.766], [10.224, 0.65, 18.242], [1.645, 3.54, 19.542], [8.492, 0.942, 21.765], [1.128, 8.616, 15.721], [8.485, 10.011, 17.994], [3.248, 8.961, 23.528], [10.247, 6.516, 23.581], [10.244, -0.428, 19.933], [8.47, 8.653, 19.453], [5.001, 8.91, 21.572], [4.993, 0.938, 21.768], [6.672, 4.83, 19.938], [8.496, 7.662, 23.155], [6.742, 5.074, 22.055], [10.251, 4.775, 19.918], [2.43, 5.02, 14.887], [3.242, -0.175, 22.051], [6.733, 3.707, 23.531], [1.499, 8.91, 21.567], [9.578, 8.532, 15.462], [4.99, 2.413, 23.156], [6.708, 10.018, 19.851], [-0.17, 7.483, 19.402], [4.987, 8.543, 19.449], [8.484, 3.662, 21.573], [6.747, 6.515, 23.582], [1.49, 3.66, 21.571], [6.728, 5.944, 18.259], [10.235, 3.707, 23.528], [3.238, 3.71, 23.528], [6.791, 2.324, 19.598], [7.135, 1.703, 11.186], [4.946, 6.974, 15.032], [0.415, 6.258, 16.297], [3.272, 5.938, 12.537], [5.172, 3.048, 16.017], [6.664, 0.325, 14.425], [8.613, 1.934, 17.918], [3.505, 0.87, 18.541], [3.282, 0.554, 13.396], [1.238, 4.526, 17.827], [8.384, 7.365, 17.595], [1.974, 1.206, 17.536], [5.273, 5.464, 9.664], [1.229, 4.587, 16.046], [4.316, 7.802, 13.057], [3.947, 4.448, 11.064], [9.128, 5.051, 11.507], [0.93, 2.826, 15.781], [7.276, 5.855, 11.25], [4.856, 1.962, 18.026]]}, "run_times": ["melt and quench of 2 cells with the learned potential PET-MAD, 64 runs (164 atoms): 2,341 to 5,345 s each on 4 vCPUs (AMD EPYC, Intel Xeon).", "r²SCAN relaxation, 128 runs (164 atoms): 129 to 1,800 s each on 16 vCPUs (AMD EPYC, Intel Xeon).", "HSE06 single point, 4 runs (164 atoms): 453 to 1,175 s each on 16 vCPUs (AMD EPYC, Intel Xeon)."]}